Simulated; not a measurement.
{"formula": "TlHgIrCl6", "space_group": "P312", "property": "refractive index and optical absorption", "method": {"name": "r²SCAN+rVV10 by independent particles, moved to HSE06's gap, without excitons, local fields, phonons or spin–orbit coupling", "program": "dft", "known_error": "In our tests on 54 crystals with direct gaps over 1.2 eV, it missed the refractive index measured below the gap by 3% on average, while Abbe numbers were about a quarter too high, and absorption near the edge was often only half the measured."}, "notes": ["If p, d or f levels of Tl, Hg and Ir form a band edge, spin–orbit coupling mixes them, which can brighten a weak or forbidden transition, though not one that parity forbids, and can shrink the spread between polarisations.", "If this gap lies between the filled and the empty d levels of Ir, excitations within that shell can absorb light far below it.", "The onsets share the error of HSE06's gap. We have no test on such crystals, and in our tests on nine compounds of Pd, Pt or Ir without moments, none an oxide, fluoride or chloride, HSE06 missed the measured gap by 0.3 eV on average, either way.", "In our tests on five halides of Tl or Pb, HSE06's gap with the coupling was 0.4 to 1.0 eV narrower than the measured one.", "Coordinates of k are in the reciprocal axes of the conventional cell.", "The remaining notes are on the crystal's structure and ground state.", "In our tests on compounds of Rh, Ir, Pd, Pt or Au with oxygen or a halogen, the gap in r²SCAN+rVV10 was typically 30 to 50% narrower than HSE06's, which may itself be too wide.", "With spin–orbit coupling a gap in r²SCAN+rVV10 is usually too narrow, so it needn't be nearer the real one than the gap without."], "caution": "Some of these results are doubtful; see the notes after them.", "structure": {"cell": {"a": 6.632, "c": 6.64}, "sites": [["Tl", "1a", 0, 0, 0], ["Hg", "1d", "1/3", "2/3", 0.5], ["Ir", "1f", "2/3", "1/3", 0.5], ["Cl", "6l", 0.3846, 0.0401, 0.7046]], "relaxed_in": "r²SCAN+rVV10", "starting_structure": "a calculated one from the Alexandria database"}, "values": {"refractive_index_at_long_wavelengths": 2.04, "electronic_permittivity": 4.16, "refractive_index_at_589_nm": 2.13, "refractive_index_at_589_nm_by_polarisation": {"across c": 2.16, "along c": 2.07}, "birefringence_at_long_wavelengths": 0.069, "birefringence_at_589_nm": 0.091, "abbe_number": 14, "onset_of_direct_absorption_at_1_per_μm_eV": 3.28, "onset_above_band_gap_eV": 0.43, "onset_of_direct_absorption_at_10_per_μm_eV": 3.6, "direct_absorption_at_589_nm_per_μm": 0, "efficiency_of_an_ideal_solar_cell_0.5_μm_thick_by_direct_absorption_percent": 2.2}, "ground_state": {"method": "r²SCAN+rVV10", "program": "dft", "energy_above_hull_meV_per_atom": 34, "magnetic_order": "none"}, "notes_on_the_results": {"notes": ["Every transition is moved up by 1.07 eV, which makes the least direct gap 3.17 eV, as in HSE06. The band gap in HSE06 is 2.85 eV, and without phonons nothing is absorbed between the two.", "The transition across r²SCAN+rVV10's least direct gap, at a point near k = (0.66, −0.33, 0.44), is weak: its Kane energy 2|p|²/m is 0.12 eV, as a mean over polarisations (0.19 across c and 0.00 along c). The first transition at that point whose mean Kane energy is 1 eV or more lies 2.38 eV higher.", "Some polarisation reaches 1 per μm at 3.25 eV, and at 3.38 eV all of them do, a spread of 0.13 eV. By axis, it is first reached at 3.25 eV across c and 3.38 eV along c.", "Up to 10 eV, the mean ε₂, smoothed by 0.1 eV, has peaks of 3.9 at 3.9 eV, 6.2 at 5.9 eV, 5.2 at 7.3 eV and 2.8 at 9.7 eV.", "Sunlight (AM1.5G) offers 2.8 mA/cm² above the band gap of 2.85 eV, of which a film 500 nm thick on a mirror, with no reflection at its front, absorbs 0.9 by direct transitions. With only the radiative loss of a perfect absorber with that gap, a film's efficiency would be 2.2%. With so indirect a gap a real film also absorbs with a phonon's help, as silicon does, and could be far more efficient.", "Spin–orbit coupling, which is left out, narrows the least direct gap by 0.43 eV, and may move the onsets by as much. The Abbe number would be lower, with the edge so near to blue light. A solar cell's efficiency could be far from this one."]}, "run_times": {"this_property": ["HSE06 single point with band energies (9 atoms, 4×4×4 k-mesh, bands at 4 k-points): 17 s on 16 vCPUs (AMD EPYC).", "r²SCAN+rVV10 single point with independent-particle optics (9 atoms, 81 k-points, 97 bands, k·p interpolation between the k-points): 49 s on 4 vCPUs (Intel Xeon).", "r²SCAN+rVV10 single point with independent-particle optics (9 atoms, 81 k-points, 1 k-point for the optics, 22 empty bands): 31 s on 4 vCPUs (Intel Xeon).", "Together these used 9.9 vCPU-minutes."]}}